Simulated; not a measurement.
{"formula": "PbHfF6", "space_group": "Cmme", "property": "band gap", "method": {"name": "HSE06, without phonons or spin–orbit coupling, but for the values that name the coupling", "program": "dft", "known_error": "In our tests on ten halides of Tl or Pb, HSE06 without spin–orbit coupling missed the measured gap by 0.3 eV on average, either way."}, "notes": ["The change that spin–orbit coupling makes to the gap is from HSE06 made self-consistent with it.", "In our tests on five halides of Tl or Pb, HSE06's gap with the coupling was 0.4 to 1.0 eV narrower than the measured one.", "Coordinates of k are in the reciprocal axes of the conventional cell."], "values": {"band_gap_eV": 6.64, "gap_type": "direct", "valence_top_at": "zone-boundary point k = (0, 1, 0)", "conduction_bottom_at": "zone-boundary point k = (0, 1, 0)", "least_direct_gap_eV": 6.64, "band_gap_with_spin_orbit_eV": 6.09, "gap_type_with_spin_orbit": "indirect", "least_direct_gap_with_spin_orbit_eV": 6.17}, "structure": {"cell": {"a": 7.497, "b": 11.19, "c": 5.331}, "sites": [["Pb", "4g", 0, 0.25, 0.4684], ["Hf", "4a", 0.25, 0, 0], ["F", "8m", 0, 0.0698, 0.16], ["F", "16o", 0.1874, 0.1276, 0.7448]], "relaxed_in": "r²SCAN", "starting_structure": "a guess, made by putting other elements into another crystal's structure, and relaxing or resizing it with learned potentials"}, "ground_state": {"method": "r²SCAN", "program": "dft", "energy_above_hull_meV_per_atom": 0, "band_gap_eV": 5.71, "band_gap_with_spin_orbit_eV": 5.12, "magnetic_order": "none"}, "run_times": {"this_property": ["HSE06 single point with band energies, 2 runs (16 atoms, 36 k-points): 14 s (bands at 4 k-points) and 19 s (bands at 2 k-points) on 16 vCPUs (AMD EPYC).", "HSE06+SOC single point with band energies (16 atoms, 36 k-points, bands at 2 k-points): 69 s on 32 vCPUs (AMD EPYC).", "Together these used 46 vCPU-minutes."]}}